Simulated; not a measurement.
{"material": "amorphous Si₆₀B₄₀ oxide", "family": "silicate glasses and oxynitrides", "design": {"base": "Si", "second": "B", "second_percent": 40, "third": null, "third_percent": 0, "fourth": null, "fourth_percent": 0, "nitrogen": 0}, "nominal_atomic_percent": {"B": 14.29, "O": 64.29, "Si": 21.43}, "method": "One cell of this glass, which learned potentials quenched from the melt and DFT then relaxed. One cell's values scatter about the glass's. Springs kept the hot anions from pairing. So fast a quench leaves more disorder than a real glass has, and the composition may really crystallise or unmix. VASP then calculated the cells in r²SCAN+rVV10 at one k-point, without spin. A cell counts as relaxed if no force is over 0.15 eV/Å. A learned potential proposes how the ions follow a strain or a field, and directions in which it slides are pinned. That can leave one cell's modulus a fifth too high. The moduli are Voigt's averages, an upper bound. Neighbours are counted within 1.32 times the cation's usual distance to its three nearest anions, and their means are over the cations. The mean bond length averages each kind of bond's median. The formation energy is from the elements' crystals and molecules, whose runs had their own cutoff and k-meshes, with no correction. The electrons' responses are plain r²SCAN's. The spectrum is of independent electrons on a finer mesh, with the empty bands raised by HSE06's shift. Tauc's line is fitted where α is 30,000 to 200,000 per cm, and no gap is given where it ends well below the cells' lowest transitions. The index is at 633 nm, from ε∞ in a finite field, with that spectrum's dispersion.", "check_against_measurements": {"summary": "Against measurements on dense films and bulk glasses of oxides and oxynitrides, this method's mean error, and its root-mean-square error in a change, were: density 1% low and 5% (45 cases); Young's modulus 18% low and 21% (29 cases); index 1% high and 3% (34 cases); dielectric constant κ 3% low and 37% (76 cases); Tauc gap 13% low and 23% (31 cases, and 1 with no value). Over amorphous materials of all sorts, they were 1% high and 2% for 50 bond lengths, and 1% high and 13% for 53 coordination numbers. No formation energy or thermal conductivity was compared.", "properties": {"density": {"bar": "met", "least_change_taken_as_resolved": "12%"}, "Young's modulus": {"bar": "missed, with an error in a change of 21% (23% among films), against a bar of 11% and 64% for predicting no change", "least_change_taken_as_resolved": "26%"}, "refractive index": {"bar": "missed, with an error in a change of 4.1% among films, against a bar of 3.5% and 19% for predicting no change", "least_change_taken_as_resolved": "7%"}, "dielectric constant κ": {"bar": "missed, with an error in a change of 37% (45% among films), against a bar of 15% and 90% for predicting no change", "least_change_taken_as_resolved": "57%"}, "Tauc gap": {"bar": "missed, with an error in a change of 23%, against a bar of 9% and 39% for predicting no change", "least_change_taken_as_resolved": "26%"}, "mean bond length": {"bar": "missed, with an error in a change of 2.7% among films, against a bar of 2% and 22% for predicting no change", "least_change_taken_as_resolved": "4%"}, "mean coordination number": {"bar": "missed, with an error in a change of 13% (15% among films), against a bar of 10% and 69% for predicting no change", "least_change_taken_as_resolved": "17%"}}}, "atoms_in_the_cell": {"B": 14, "O": 63, "Si": 21}, "density_g_per_cm3": 2.137, "mean_coordination": 3.6, "mean_bond_length_angstrom": 1.534, "formation_energy_ev_per_atom": -2.804, "failures": ["It gave no elastic constants. They came out unstable, which this method's noise can cause."], "structure_from_the_learned_potential": {"cubic_cell_side_angstrom": 11.176, "positions_angstrom": {"B": [[8.034, 0.394, 3.982], [3.584, 1.65, 1.802], [7.09, 10.221, 7.794], [3.115, 6.117, 0.145], [11.161, 0.259, 2.953], [2.087, 10.678, 7.689], [9.104, 2.42, 9.055], [3.144, 8.45, 4.902], [7.882, 0.98, 10.698], [0.197, 2.581, 8.302], [2.504, 3.081, 5.48], [7.807, 7.03, 5.627], [1.085, 2.386, 2.167], [6.624, 10.014, 2.765]], "O": [[3.72, 7.693, 3.887], [6.988, 6.246, 6.412], [8.705, 10.607, 4.665], [2.51, 5.537, 1.232], [0.378, 0.642, 11.067], [3.962, 8.899, 5.906], [6.053, 3.691, 10.803], [9.208, 5.259, 10.943], [1.331, 3.678, 5.17], [1.15, 5.756, 3.605], [7.231, 9.423, 1.705], [1.534, 10.814, 6.445], [10.548, 9.378, 5.959], [11.095, 6.14, 1.335], [8.835, 0.213, 0.11], [6.69, 1.144, 0.163], [0.118, 1.598, 2.713], [3.107, 2.426, 4.469], [10.648, 5.802, 8.772], [10.845, 9.588, 10.778], [5.928, 7.201, 2.154], [11.114, 3.63, 7.463], [5.617, 9.426, 3.469], [2.254, 1.841, 1.744], [5.716, 2.255, 4.509], [6.745, 7.839, 10.854], [8.098, 6.259, 8.762], [0.794, 3.713, 2.01], [7.028, 0.077, 3.128], [3.923, 3.338, 9.208], [5.759, 5.052, 8.546], [0.509, 10.876, 4.072], [6.673, 2.887, 2.12], [8.864, 3.753, 8.879], [1.247, 10.545, 8.748], [1.985, 4.929, 8.351], [10.437, 10.668, 2.074], [8.087, 1.656, 9.531], [3.454, 10.658, 7.804], [3.08, 3.104, 6.72], [10.323, 1.853, 8.784], [8.978, 4.959, 2.379], [8.614, 7.269, 1.374], [8.351, 6.561, 4.467], [6.946, 9.895, 9.122], [4.275, 0.241, 5.38], [0.574, 5.908, 6.284], [4.178, 0.888, 2.79], [4.376, 2.215, 0.855], [5.887, 7.643, 8.393], [3.963, 8.82, 1.534], [10.127, 4.639, 4.68], [5.987, 10.32, 6.982], [4.597, 9.148, 10.155], [4.147, 5.508, 10.671], [1.796, 8.718, 4.879], [7.498, 4.124, 4.321], [8.351, 10.432, 7.288], [1.492, 2.335, 8.687], [8.279, 1.724, 4.085], [2.735, 7.372, 10.919], [8.097, 8.308, 5.991], [2.337, 9.992, 11.073]], "Si": [[5.969, 2.481, 0.715], [10.3, 10.891, 0.47], [4.359, 1.417, 4.311], [4.981, 4.409, 9.822], [4.779, 8.206, 2.779], [0.497, 5.146, 7.716], [1.002, 10.477, 10.328], [6.668, 6.28, 8.011], [0.778, 9.918, 5.332], [1.119, 5.295, 2.034], [9.213, 5.261, 9.338], [7.027, 2.722, 3.698], [9.496, 5.924, 1.199], [0.499, 5.025, 4.902], [7.135, 7.873, 1.239], [6.036, 8.651, 9.651], [8.951, 9.684, 5.967], [8.743, 5.065, 3.971], [2.646, 3.426, 8.249], [3.412, 8.813, 0.022], [4.435, 10.319, 6.535]]}}, "structure_relaxed_by_dft": {"cubic_cell_side_angstrom": 11.077, "positions_angstrom": {"B": [[8.015, 0.486, 3.992], [3.531, 1.603, 1.731], [7.089, 10.189, 7.797], [3.109, 6.059, 0.119], [11.049, 0.205, 2.945], [2.094, 10.608, 7.652], [8.978, 2.367, 8.922], [3.191, 8.307, 4.978], [7.741, 0.917, 10.563], [0.182, 2.51, 8.195], [2.441, 3.004, 5.369], [7.683, 7.086, 5.502], [1.055, 2.312, 2.137], [6.577, 9.926, 2.817]], "O": [[3.763, 7.521, 3.981], [6.83, 6.317, 6.266], [8.763, 10.693, 4.713], [2.539, 5.481, 1.226], [0.304, 0.62, 10.982], [4.005, 8.781, 5.975], [6.04, 3.671, 10.643], [9.034, 5.236, 10.811], [1.285, 3.63, 5.061], [1.098, 5.728, 3.54], [7.161, 9.356, 1.729], [1.533, 10.75, 6.409], [10.488, 9.252, 5.928], [11.034, 6.048, 1.209], [8.684, 0.152, 0.09], [6.552, 1.103, 0.135], [0.085, 1.553, 2.719], [3.018, 2.314, 4.364], [10.557, 5.744, 8.702], [10.727, 9.442, 10.708], [5.935, 7.091, 2.196], [11.025, 3.584, 7.373], [5.585, 9.308, 3.52], [2.193, 1.716, 1.696], [5.625, 2.261, 4.434], [6.69, 7.739, 10.787], [8.019, 6.227, 8.568], [0.807, 3.649, 1.971], [6.985, 0.076, 3.21], [3.928, 3.241, 9.076], [5.676, 5.034, 8.378], [0.58, 10.697, 4.006], [6.6, 2.903, 2.054], [8.756, 3.708, 8.762], [1.263, 10.394, 8.707], [1.992, 4.844, 8.293], [10.274, 10.537, 2.085], [7.956, 1.604, 9.4], [3.462, 10.638, 7.765], [3.032, 3.028, 6.605], [10.195, 1.787, 8.651], [8.937, 4.923, 2.346], [8.607, 7.252, 1.378], [8.275, 6.604, 4.369], [6.919, 9.844, 9.121], [4.265, 0.183, 5.291], [0.616, 5.871, 6.228], [4.174, 0.832, 2.691], [4.289, 2.261, 0.814], [5.799, 7.639, 8.336], [3.909, 8.656, 1.617], [9.983, 4.646, 4.695], [5.997, 10.322, 6.977], [4.575, 9.136, 10.168], [4.118, 5.45, 10.519], [1.846, 8.584, 4.94], [7.344, 4.198, 4.254], [8.362, 10.367, 7.309], [1.477, 2.244, 8.584], [8.212, 1.83, 4.016], [2.721, 7.318, 10.803], [7.961, 8.367, 5.859], [2.293, 9.923, 0.011]], "Si": [[5.888, 2.478, 0.663], [10.141, 10.742, 0.478], [4.311, 1.356, 4.22], [4.948, 4.361, 9.666], [4.77, 8.064, 2.842], [0.514, 5.094, 7.651], [0.973, 10.358, 10.277], [6.561, 6.288, 7.87], [0.819, 9.798, 5.311], [1.128, 5.228, 1.982], [9.093, 5.22, 9.208], [6.925, 2.776, 3.636], [9.429, 5.88, 1.147], [0.473, 4.994, 4.848], [7.105, 7.803, 1.263], [5.987, 8.606, 9.62], [8.918, 9.666, 5.945], [8.636, 5.085, 3.924], [2.633, 3.335, 8.143], [3.376, 8.748, 0.101], [4.455, 10.246, 6.518]]}}, "run_times": ["melt and quench on the learned potential PET-MAD-S 1.6 (with VASP's single points, to correct its pressure), 4 runs (98 atoms): 6,847 to 7,522 s each on 4 vCPUs (AMD EPYC).", "r²SCAN+rVV10 relaxation in VASP, 6 runs (98 atoms): 209 to 613 s each on 16 vCPUs (AMD EPYC, Intel Xeon).", "r²SCAN response to a field in VASP, 4 runs (98 atoms): 693 to 1,427 s each on 16 vCPUs (AMD EPYC, Intel Xeon).", "r²SCAN response to a field in VASP (again, by damped steps, as the Born charges had missed their sum rule), 3 runs (98 atoms): 842 to 2,381 s each on 16 vCPUs (AMD EPYC, Intel Xeon).", "r²SCAN+rVV10 force constants in VASP, 4 runs (98 atoms): 321 to 613 s each on 16 vCPUs (AMD EPYC, Intel Xeon).", "r²SCAN+rVV10 elastic constants in VASP, 5 runs (98 atoms): 634 to 818 s each on 16 vCPUs (AMD EPYC, Intel Xeon).", "HSE06 levels in VASP, 4 runs (98 atoms): 84 to 139 s each on 16 vCPUs (AMD EPYC, Intel Xeon).", "r²SCAN optical spectrum in VASP, 4 runs (98 atoms): 345 to 587 s each on 16 vCPUs (AMD EPYC, Intel Xeon).", "melt and quench on the learned potential PET-MAD-S 1.6, 2 runs (98 atoms): 8,345 to 8,552 s each on 4 vCPUs (AMD EPYC).", "r²SCAN+rVV10 elastic constants in VASP, with no result: 1,055 s on 16 vCPUs (AMD EPYC)."]}